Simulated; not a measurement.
{"formula": "RuSbP", "space_group": "Pmn2_1", "property": "elastic stiffness", "method": {"name": "r²SCAN, from the stresses under strains of about 1% with the atoms relaxed, at 0 K", "program": "dft", "known_error": "In our tests of r²SCAN on semiconductors and insulators without moments, the bulk modulus was typically 6% from the measured one (167 crystals), and the shear modulus 4%, mostly too high (57). The strained cells have tetrahedra with Blöchl's correction."}, "notes": ["The constants are the independent ones, in Voigt's notation, with x along a and y in the plane of a and b.", "The first three moduli are a polycrystal's, as Hill's means of Reuss's and Voigt's bounds, and they give the sound speeds and the Debye temperature. The hydrostatic bulk modulus is a single crystal's, in the limit of zero pressure. The minimum conductivity is Cahill's estimate of what vibrations alone would carry in the same solid fully disordered, at high temperature, and isn't the crystal's.", "An elastically stable crystal can still have unstable vibrations.", "The values leave out spin–orbit coupling."], "caution": "The crystal's structure or ground state is in some doubt; see the notes after the results.", "structure": {"cell": {"a": 3.066, "b": 5.561, "c": 6.306}, "sites": [["Ru", "2a", 0, 0.2139, 0], ["Sb", "2a", 0, 0.413, 0.3786], ["P", "2a", 0, 0.063, 0.6466]], "relaxed_in": "r²SCAN", "starting_structure": "a calculated one from the Open Quantum Materials Database"}, "values": {"bulk_modulus_GPa": 154, "shear_modulus_GPa": 109, "young_modulus_GPa": 265, "poisson_ratio": 0.21, "elastically_stable": true, "elastic_constants_GPa": {"C11": 258, "C12": 104, "C13": 37.5, "C22": 293, "C23": 101, "C33": 371, "C44": 140, "C55": 73.6, "C66": 127}, "density_g_per_cm3": 7.84, "hydrostatic_bulk_modulus_GPa": 153, "bulk_modulus_bounds_GPa": [153, 156], "shear_modulus_bounds_GPa": [104, 113], "universal_anisotropy_index": 0.46, "bulk_over_shear_modulus": 1.42, "young_moduli_along_x_y_z_GPa": [222, 231, 337], "linear_compressibilities_along_x_y_z_per_TPa": [2.9, 1.72, 1.93], "longitudinal_sound_speed_km_per_s": 6.18, "transverse_sound_speed_km_per_s": 3.73, "mean_sound_speed_km_per_s": 4.12, "debye_temperature_K": 469, "minimum_lattice_thermal_conductivity_W_per_m_K": 1.1}, "ground_state": {"method": "r²SCAN", "program": "dft", "energy_above_hull_meV_per_atom": 61, "magnetic_order": "none"}, "notes_on_the_results": {"notes": ["The remaining notes are on the crystal's structure and ground state.", "In r²SCAN, a gap as narrow as this crystal's is often half the real one, or less."]}, "run_times": {"this_property": ["r²SCAN relaxation in a fixed cell for the elastic constants, 6 runs (6 atoms, 2,904 k-points): from 26 s (5 steps) to 53 s (6 steps) on 16 vCPUs (AMD EPYC), summing to 4.0 min."]}}